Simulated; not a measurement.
{"formula": "RbAcSnS3", "space_group": "P2_1/m", "property": "orbital make-up of the electronic states", "method": {"name": "r²SCAN+rVV10, with Löwdin's projections of the states", "program": "our DFT code", "known_error": "In our tests on 61 crystals, our DFT code and VASP agreed within 0.05 eV on a centre and 1 point on a share nine times in ten, but another choice of orbitals often changes a share by 10 to 60% of itself, and typically moves a centre by 0.1 eV, or by 0.3 for an early metal's d and 0.7 for a metal's p."}, "notes": ["Our DFT code projects the states on free atoms' orbitals, made orthogonal by Löwdin's method, and our own script averages over energy, so counts and shares are approximate.", "A shell's centre is the mean energy of the middle 80% of its filled states, over all its element's atoms, and its marks are the means around their 10% and 90% points. Its count includes its share of the bonds, so a formally empty shell has one too.", "Energies are from the valence-band top, and states are counted down to −12 eV, or −17 for Rb 4p, Ac 6d, Sn 5s, Sn 5p and S 3p. A shell may have gaps between its marks, so its centre is a mean and needn't be a level. Weight in a distant band can pull a mark far out, and the centre too.", "The shares of the highest filled and the lowest empty state are means over any states that are degenerate with them. Those within 0.3 eV can differ, since a flatter band nearby can outweigh that state.", "The rest of the states lies in shells that aren't named, such as most elements' outer s, or in no orbital, as between the atoms. Most metals' empty p shells aren't projected on, so their neighbours' counts and shares take in part of that weight.", "The d shell of Ac is wide enough to take in part of the neighbours' states, so its weight in the filled states can be too high.", "The f shell of Ac is empty in the free atom, so its count is mixed in from other states, and its weight in the filled states depends much on the projection.", "These states are calculated without spin–orbit coupling, which would split Rb 4p and Sn 5p.", "The remaining notes are on the crystal's structure and ground state.", "The gap in r²SCAN+rVV10 is typically 20 to 30% too narrow, by our tests."], "caution": "The crystal's structure or ground state is in some doubt; see the notes after the results.", "values": {"filled_shells": {"Rb 4p": {"electrons_per_atom": 6.0, "centre_eV": -10.88, "lower_mark_eV": -11.3, "upper_mark_eV": -10.7}, "Ac 6d": {"electrons_per_atom": 1.7, "centre_eV": null, "lower_mark_eV": null, "upper_mark_eV": -1.5}, "Ac 5f": {"electrons_per_atom": 0.5, "centre_eV": -2.47, "lower_mark_eV": -9.6, "upper_mark_eV": -1.0}, "Sn 5s": {"electrons_per_atom": 1.6, "centre_eV": -5.77, "lower_mark_eV": -10.1, "upper_mark_eV": -0.5}, "Sn 5p": {"electrons_per_atom": 1.9, "centre_eV": null, "lower_mark_eV": null, "upper_mark_eV": -1.0}, "S 3p": {"electrons_per_atom": 4.7, "centre_eV": -2.1, "lower_mark_eV": -3.9, "upper_mark_eV": -1.1}}, "shares_within_0.3_eV_of_the_valence_band_top_percent": {"S 3p": 50, "Sn 5s": 29, "Sn 5p": 11, "Ac 6d": 4, "Ac 5f": 2, "the rest": 5}, "shares_within_0.3_eV_of_the_conduction_band_bottom_percent": {"Sn 5p": 55, "S 3p": 14, "Sn 5s": 12, "Ac 5f": 2, "Ac 6d": 1, "the rest": 15}, "shares_of_the_highest_filled_state_percent": {"S 3p": 51, "Sn 5s": 30, "Sn 5p": 9, "Ac 6d": 4, "Ac 5f": 1, "the rest": 4}, "shares_of_the_lowest_empty_state_percent": {"Sn 5p": 55, "S 3p": 11, "Sn 5s": 10, "Ac 5f": 2, "Ac 6d": 1, "the rest": 20}}, "structure": {"cell": {"a": 8.462, "b": 4.241, "c": 11.584, "beta": 103.88}, "sites": [["Rb", "2e", 0.2543, 0.25, 0.2817], ["Ac", "2e", 0.6661, 0.25, 0.1459], ["Sn", "2e", 0.1415, 0.25, 0.565], ["S", "2e", 0.079, 0.25, 0.7667], ["S", "2e", 0.5832, 0.25, 0.8842], ["S", "2e", 0.6622, 0.25, 0.4053]], "relaxed_in": "r²SCAN+rVV10", "starting_structure": "a calculated one from the Alexandria database"}, "ground_state": {"method": "r²SCAN+rVV10", "program": "our DFT code", "energy_above_hull_meV_per_atom": 65, "magnetic_order": "none"}, "notes_on_the_results": {"notes": ["Part of Ac 6d lies far down, among the s bands, which pull its lower mark down to −12.2 eV, and can pull its centre too, which comes out at −4.02 eV, so neither is given as a value.", "Part of Sn 5p lies far down, among the s bands, which pull its lower mark down to −11.6 eV, and can pull its centre too, which comes out at −3.84 eV, so neither is given as a value.", "The highest energy at which Rb 4p holds most of the states is −10.55 eV, and the next band begins 3.40 eV above that.", "The remaining notes are on the crystal's structure and ground state.", "The crystal's strongest bonds, judged by their lengths, formed layers before its relaxation, and now form a three-dimensional network."]}, "run_times": {"this_property": ["Our DFT code, r²SCAN+rVV10 single point with density of states (12 atoms, 54 k-points, 455-point k-mesh for the density of states): 53 s on 16 vCPUs (Intel Xeon)."]}}